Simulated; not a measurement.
{"formula": "CeOI", "space_group": "P4/nmm", "property": "orbital make-up of the electronic states", "method": {"name": "r²SCAN+rVV10, with Löwdin's projections of the states", "program": "our DFT code", "known_error": "In our tests on 61 crystals, our DFT code and VASP agreed within 0.05 eV on a centre and 1 point on a share nine times in ten, but another choice of orbitals often changes a share by 10 to 60% of itself, and typically moves a centre by 0.1 eV, or by 0.3 for an early metal's d and 0.7 for a metal's p."}, "notes": ["Our DFT code projects the states on free atoms' orbitals, made orthogonal by Löwdin's method, and our own script averages over energy, so counts and shares are approximate.", "A shell's centre is the mean energy of the middle 80% of its filled states, over all its element's atoms, and its marks are the means around their 10% and 90% points. Its count includes its share of the bonds, so a formally empty shell has one too.", "What a shell has below the lowest energy that is counted, as in the 2s bands of N, O and F, is left out, so its count can be short.", "Energies are from the valence-band top, and states are counted down to −12 eV. A shell may have gaps between its marks, so its centre is a mean and needn't be a level. Weight in a distant band can pull a mark far out, and the centre too.", "The shares of the highest filled and the lowest empty state are means over any states that are degenerate with them. Those within 0.3 eV can differ, since a flatter band nearby can outweigh that state.", "The rest of the states lies in shells that aren't named, such as most elements' outer s, or in no orbital, as between the atoms. Most metals' empty p shells aren't projected on, so their neighbours' counts and shares take in part of that weight.", "The d shell of Ce is wide enough to take in part of the neighbours' states, so its weight in the filled states can be too high.", "These states are calculated without spin–orbit coupling, which would split Ce 4f and I 5p.", "The remaining notes are on the crystal's structure and ground state.", "r²SCAN leaves the 4f electron of trivalent Ce at the Fermi level, which can make an insulator a metal. A partly filled 4f shell has several states in r²SCAN, and a calculation can end in one that is up to 0.1 eV per atom above the lowest.", "Beside the open 4f shell of trivalent Ce, Eu or Yb, the gap in r²SCAN+rVV10 usually opens at the 4f levels, and was 4 to 8 times too narrow in our tests on five oxides.", "r²SCAN+rVV10 can choose the wrong magnetic order, or give one to a crystal that really has none."], "caution": "The crystal's structure or ground state is in some doubt; see the notes after the results.", "values": {"filled_shells": {"Ce 5d": {"electrons_per_atom": 1.3, "centre_eV": -4.97, "lower_mark_eV": -5.7, "upper_mark_eV": -3.4}, "Ce 4f": {"electrons_per_atom": 1.2, "centre_eV": -0.54, "lower_mark_eV": -4.2, "upper_mark_eV": -0.1}, "O 2p": {"electrons_per_atom": 4.7, "centre_eV": -4.82, "lower_mark_eV": -5.6, "upper_mark_eV": -3.6}, "I 5p": {"electrons_per_atom": 5.3, "centre_eV": -3.61, "lower_mark_eV": -4.9, "upper_mark_eV": -2.8}}, "shares_within_0.3_eV_of_the_valence_band_top_percent": {"Ce 4f": 98, "Ce 5d": 1, "O 2p": 1}, "shares_within_0.3_eV_of_the_conduction_band_bottom_percent": {"Ce 4f": 92, "Ce 5d": 6, "I 5p": 1, "the rest": 1}, "shares_of_the_highest_filled_state_percent": {"Ce 4f": 93, "O 2p": 4, "Ce 5d": 2, "I 5p": 1}, "shares_of_the_lowest_empty_state_percent": {"Ce 4f": 77, "Ce 5d": 19, "the rest": 4}, "other_spins_edge_below_the_valence_band_top_eV": 2.37, "other_spins_edge_above_the_conduction_band_bottom_eV": 0.58, "top_and_bottom_have_opposite_spins": false}, "structure": {"origin_choice": 2, "cell": {"a": 4.108, "c": 9.112}, "sites": [["Ce", "2c", 0.25, 0.25, 0.1283], ["O", "2a", 0.75, 0.25, 0], ["I", "2c", 0.25, 0.25, 0.6682]], "relaxed_in": "r²SCAN+rVV10", "starting_structure": "a calculated one from the Open Quantum Materials Database"}, "ground_state": {"method": "r²SCAN+rVV10", "program": "our DFT code", "energy_above_hull_meV_per_atom": 0, "magnetic_order": "ferromagnetic", "kind_of_order_is_decided_in_this_method": false}, "notes_on_the_results": {"notes": ["The remaining notes are on the crystal's structure and ground state.", "The magnetic order is undecided, since no other order was obtained on this structure.", "A distortion to a lower symmetry strains the crystal by up to 0.2% and shifts atoms by up to 0.02 Å, which is averaged out in the structure that is given."]}, "run_times": {"this_property": ["Our DFT code, r²SCAN+rVV10 single point with density of states (12 atoms, 112 k-points, 588-point k-mesh for the density of states, spin-polarised): 99 s on 16 vCPUs (AMD EPYC)."]}}